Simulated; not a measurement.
{"formula": "FeNi12Si3", "space_group": "P4/mmm", "property": "orbital make-up of the electronic states", "method": {"name": "r²SCAN, with Löwdin's projections of the states", "program": "our DFT code", "known_error": "In our tests on 61 crystals, our DFT code and VASP agreed within 0.05 eV on a centre and 1 point on a share nine times in ten, but another choice of orbitals often changes a share by 10 to 60% of itself, and typically moves a centre by 0.1 eV, or by 0.3 for an early metal's d and 0.7 for a metal's p."}, "notes": ["Our DFT code projects the states on free atoms' orbitals, made orthogonal by Löwdin's method, and our own script averages over energy, so counts and shares are approximate.", "A shell's centre is the mean energy of the middle 80% of its filled states, over all its element's atoms, and its marks are the means around their 10% and 90% points. Its count includes its share of the bonds, so a formally empty shell has one too.", "Energies are from the Fermi level, and states are counted down to −12 eV, or −17 for Si 3p. A shell may have gaps between its marks, so its centre is a mean and needn't be a level. Weight in a distant band can pull a mark far out, and the centre too.", "Densities of states are of both spins, and are converged to about 5%, except beside narrow peaks and in dips. Those at the Fermi level are averaged over about 0.1 eV, so beside a steep edge they take in its tail.", "The rest of the states lies in shells that aren't named, such as most elements' outer s, or in no orbital, as between the atoms. Most metals' empty p shells aren't projected on, so their neighbours' counts and shares take in part of that weight.", "The remaining notes are on the crystal's structure and ground state.", "r²SCAN puts the magnetic metals Cr, Fe and Co too low in energy beside many of their compounds, so one that has been made can seem unstable, most of all where that element is among its competing phases.", "r²SCAN can give a metal moments that are too large, or that the real one lacks, and can choose the wrong order."], "caution": "The crystal's structure or ground state is in some doubt; see the notes after the results.", "values": {"filled_shells": {"Fe 3d": {"electrons_per_atom": 6.5, "centre_eV": -3.82, "lower_mark_eV": -5.5, "upper_mark_eV": -1.4}, "Ni 3d": {"electrons_per_atom": 8.8, "centre_eV": -2.29, "lower_mark_eV": -4.4, "upper_mark_eV": -0.8}, "Si 3p": {"electrons_per_atom": 3.0, "centre_eV": -5.14, "lower_mark_eV": -7.7, "upper_mark_eV": -2.2}}, "states_at_the_fermi_level_per_eV_per_atom": 0.51, "mean_states_per_eV_per_atom_in_ranges_from_the_fermi_level": {"−1.5 to 0 eV": 1.56, "−0.3 to 0 eV": 0.6, "0 to 0.3 eV": 0.42, "0 to 1.5 eV": 0.56}, "shares_at_the_fermi_level_percent": {"Ni 3d": 90, "Si 3p": 4, "Fe 3d": 1, "the rest": 5}, "states_at_the_fermi_level_per_eV_per_atom_of_its_element": {"Fe 3d": 0.11, "Ni 3d": 0.61, "Si 3p": 0.11}}, "structure": {"cell": {"a": 3.482, "c": 13.887}, "sites": [["Fe", "1a", 0, 0, 0], ["Ni", "1c", 0.5, 0.5, 0], ["Ni", "1d", 0.5, 0.5, 0.5], ["Ni", "2h", 0.5, 0.5, 0.2522], ["Ni", "4i", 0, 0.5, 0.1273], ["Ni", "4i", 0, 0.5, 0.3757], ["Si", "1b", 0, 0, 0.5], ["Si", "2g", 0, 0, 0.2515]], "relaxed_in": "r²SCAN", "starting_structure": "a calculated one from the Alexandria database"}, "ground_state": {"method": "r²SCAN", "program": "our DFT code", "energy_above_hull_meV_per_atom": 12, "magnetic_order": "ferromagnetic", "kind_of_order_is_decided_in_this_method": false}, "notes_on_the_results": {"notes": ["Within 1.5 eV of the Fermi level the density of states, per eV and atom and averaged over about 0.1 eV, is highest (2.81) at −1.45 eV. It stays above half of that from −1.98 to −0.78 eV, which reaches beyond those 1.5 eV. Within 1.5 eV of the Fermi level it is lowest (0.34) at the upper end of that range.", "The remaining notes are on the crystal's structure and ground state.", "The magnetic order is undecided, since the lowest states are too close to rank with confidence."]}, "run_times": {"this_property": ["Our DFT code, r²SCAN single point with density of states (16 atoms, 300 k-points, 1,805-point k-mesh for the density of states, spin-polarised): 1.9 min on 16 vCPUs (Intel Xeon)."]}}